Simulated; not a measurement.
{"formula": "InN", "space_group": "P6_3mc", "property": "relaxed structure and ground state", "method": {"name": "PBE+D3", "program": "dft", "in_general": "The crystal is relaxed with density functional theory in a plane-wave PAW code, using PBE+D3, with spin. That is PBE, a GGA functional, with the D3(BJ) correction for dispersion forces. DFT starts from a learned potential's guess (PET-MAD or PET-OMat) where that lies near the starting structure, and from the starting structure too where the guess goes far. A few collinear magnetic orders are tried wherever a moment survives, and the relaxation keeps the starting symmetry unless such an order lowers it. All this is at 0 K, for perfectly ordered crystals, without zero-point energy, spin–orbit coupling or a Hubbard U."}, "values": {"volume_Å3_per_atom": 15.73, "density_g_per_cm3": 6.8, "formation_energy_eV_per_atom": 0.035, "band_gap_eV": 0.0, "magnetic_order": "none"}, "structure": {"cell": {"a": 3.555, "c": 5.746}, "sites": [["In", "2b", "1/3", "2/3", 0], ["N", "2b", "1/3", "2/3", 0.3787]], "relaxed_in": "PBE+D3", "starting_structure": "a measured one from the Crystallography Open Database", "before_relaxation": {"space_group": "P6_3mc", "cell": {"a": 3.533, "c": 5.693}, "sites": [["In", "2b", "1/3", "2/3", 0], ["N", "2b", "1/3", "2/3", 0.375]]}}, "measured": ["Measured at an unlisted temperature: a = 3.533 Å and c = 5.693 Å (Juza and Hahn, Zeitschrift für anorganische und allgemeine Chemie, 1938; COD 1010169). Cells that old were often given in kX units, and so may be 0.2% too short. The relaxed volume is 2.2% larger. In the measured cell, the relaxed fractional coordinates put every atom within 0.02 Å of its measured place."], "notes_on_the_results": {"notes": ["Relaxed InN: space group P6_3mc, 4 atoms in the primitive cell, 15.73 Å³ per atom, 6.80 g/cm³", "Neighbours: In has 4 N (3 at 2.17 and 1 at 2.18 Å) [InN₄ tetrahedron]. N has 4 In (3 at 2.17 and 1 at 2.18 Å). The shortest In–In distance is 3.53 Å.", "Formation energy: 0.035 eV per atom, from fcc In (space group Fm-3m, not its usual form) and N₂ molecules.", "Magnetism: no moments survive from a start with parallel spins.", "Band gap (PBE+D3): none, or under 0.05 eV, as the valence and conduction bands touch or nearly do. The density of states at the Fermi level, averaged over about 0.1 eV, is under 0.02 per eV per atom."]}, "run_times": {"this_calculation": ["PBE+D3 single point, 3 runs (4 atoms): from 1 s (600 k-points, light settings) to 4 s (196 k-points, spin-polarised) on 4 vCPUs, summing to 8 s.", "PBE+D3 relaxation, 2 runs (4 atoms, 4 steps): 7 s (847 k-points) and 31 s (4,332 k-points) on 4 vCPUs (Intel Xeon).", "PBE+D3 single point with band energies, 3 runs (4 atoms, 847 k-points): from 2 s (bands at 3 k-points) to 19 s (bands at 870 k-points) on 4 vCPUs (Intel Xeon), summing to 28 s.", "s-dftd3, D3 dispersion energies at several volumes (4 atoms): 1 s on 4 vCPUs (AMD EPYC).", "Together these used 5.0 vCPU-minutes."]}}